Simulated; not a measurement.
{"formula": "Ti5Co4Zn", "space_group": "P4/mmm", "property": "magnetic ground state among collinear orders", "method": {"name": "r²SCAN", "program": "dft", "known_error": "On metals of V to Ni other than oxides and halides in our tests, it told rightly whether a magnet has a net moment or is an antiferromagnet in 82 of 96, made strong magnets' net moments 14% too large on average, and gave moments to 13 of 22 that have no magnetic order. Its competing phases and elements may have used any of our builds. Put on one zero, their energies agreed within 0.13 meV per atom in nine of ten, but about one magnetic run in fifty ended in another state."}, "notes": ["The moments are spins alone, and a site's is that within a sphere whose radius is about 0.4 of its atom's shortest bond.", "A label such as Ti1 counts that element's sites, in the structure's order.", "r²SCAN puts the magnetic metals Cr, Fe and Co too low in energy beside many of their compounds, so one that has been made can seem unstable, most of all where that element is among its competing phases.", "Plain r²SCAN's moments in the antiferromagnetic metals that we tested were about right where the measured ones are large, but 1 to 2 μB too high where those are about 2 μB or less. Plain r²SCAN also gives moments, small or large, to many metals that have no magnetic order."], "caution": "Some of these results are doubtful; see the notes after them.", "structure": {"cell": {"a": 3, "c": 15.26}, "sites": [["Ti", "1a", 0, 0, 0], ["Ti", "2g", 0, 0, 0.1951], ["Ti", "2g", 0, 0, 0.3897], ["Co", "2h", 0.5, 0.5, 0.0973], ["Co", "2h", 0.5, 0.5, 0.2927], ["Zn", "1d", 0.5, 0.5, 0.5]], "relaxed_in": "r²SCAN", "starting_structure": "a calculated one from the Alexandria database"}, "values": {"magnetic_order": "antiferromagnetic", "kind_of_order_is_decided_in_this_method": true, "net_moment_μB_per_formula_unit": 0.0, "site_moments_μB": {"Ti1": [0.31, -0.31], "Ti2": [0.27, -0.27], "Ti3": [0.25, -0.25], "Co1": [1.41, -1.41], "Co2": [1.42, -1.42]}, "list_of_orders": [{"order": "the ground state's order (spins opposed in none of the Co1–Co1 pairs at 2.97 Å, none of the Co1–Co2 pairs at 2.99 Å, none of the Co1–Co1 pairs at 3.00 Å and all of the Co2–Co2 pairs at 6.26 Å)", "energy_meV_per_magnetic_atom": -3.4}, {"order": "parallel spins", "energy_meV_per_magnetic_atom": 0}, {"order": "spins opposed in all of the Co1–Co1 pairs at 2.97 Å, none of the Co1–Co2 pairs at 2.99 Å, none of the Co1–Co1 pairs at 3.00 Å and all of the Co2–Co2 pairs at 6.26 Å", "energy_meV_per_magnetic_atom": 21}]}, "ground_state": {"method": "r²SCAN", "program": "dft", "energy_above_hull_meV_per_atom": 15}, "notes_on_the_results": {"notes": ["By their coarse meshes of k-points, the list's energies can be several meV off.", "Spins are parallel out to 6.00 Å, and opposed in all of the Co2–Co2 pairs at 6.33 Å and in none of the Co1–Co2 pairs at 6.66 Å.", "This is the lowest state found from 28 collinear starts. The list's distances and energies, per Co, are from rougher runs with fewer k-points, on the structure relaxed from parallel spins. With the two compared states relaxed and with the full k-points, this state lies 5.5 meV per Co below parallel spins. The list leaves out further states, from +24 up."]}}